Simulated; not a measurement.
{"material": "amorphous SiO₂/largely crystalline HfO₂ with an oxide layer of 75% Te and 25% La", "family": "dipole layers between amorphous silica and largely crystalline hafnia", "design": {"dopant": "Te", "codopant": "La", "share": 25}, "added_cations_1e14_per_cm2": {"La": 1.81, "Te": 5.44}, "method": "Learned potentials made this structure. NEP89 quenched the two films, and PET-MAD relaxed them, and then, with every mass set to 25 u, melted the middle of the stack at 5000 K, held it at 3200 K for 4.5 ps, cooled it to 1400 K in 9 ps and then to 100 K, and relaxed it. r²SCAN at 500 eV (PAW, Γ point, dipole correction) then relaxed it for up to 12 steps, towards 0.12 eV/Å. Atoms tagged 0 stayed where the potentials put them, and those tagged 2 moved as one body. The undoped stacks' and crystalline oxides' values were calculated beforehand in the DFT code, with the same PAW files. A threshold shift is the vacuum step of a blank, which is the same stack with a layer of HfO₂, less this stack's.", "check_against_measurements": "This method missed its check: for six elements, differences between mean shifts were 0.32 V off, where 0.25 was allowed and predicting no change gives 0.44. That supports a large change's direction, and not its size. The other quantities are unchecked. No measured shift was compared for Te.", "limits": "There is no silicon channel, gate metal or fixed charge, and the layer was put at the interface by hand. The potentials have no explicit long-range electrostatics. PET-MAD's energies favour large dipoles more than r²SCAN's do, so it probably exaggerates differences between layers. The slab's free faces can set its gap. The melt's height is fixed by an assumed volume for each oxide, which the added thickness mostly repeats.", "note": "This is one small glass. Its step scatters from glass to glass by 0.6 to 1.2 V, depending on the layer, so only the mean of many is a prediction. A state's shares are as the DFT code divides it among the atoms, and another division would give other shares.", "zero_of_the_shifts": "The blank only adds HfO₂ to HfO₂, which should shift nothing, yet its vacuum step lies 0.26 ± 0.05 V from that of the stack with no layer, for an unknown cause. So the zero of these shifts is unsure by about that much, and those from the blank were mostly more negative than the measured ones.", "threshold_shift_of_all_cells_V": {"mean": -0.716, "standard_error": 0.081, "cells": 128, "mean_from_the_stack_with_no_layer": -0.451}, "r2SCAN": {"vacuum_step_hafnia_less_silica_eV": 0.62, "slab_gap_eV": 2.851, "highest_filled_state_shares": {"Si": 0.0, "O": 0.95, "Hf": 0.05, "La": 0.0, "Te": 0.0}, "lowest_empty_state_shares": {"Si": 0.0, "O": 0.45, "Hf": 0.0, "La": 0.01, "Te": 0.53}, "threshold_shift_V": -2.537, "largest_force_left_eV_per_angstrom": 0.277, "dopants": {"La": {"effective_coordination_number": 5.87, "oxygen_bond_angstrom": 2.447, "share_of_its_oxygens_on_Si": 0.0, "share_of_its_oxygens_on_Hf": 0.58}, "Te": {"effective_coordination_number": 3.07, "oxygen_bond_angstrom": 1.9, "share_of_its_oxygens_on_Si": 0.12, "share_of_its_oxygens_on_Hf": 0.38}}, "Si_O_Si_bridges": 47, "oxygens_on_one_Si": 2, "O_O_bonds": 0}, "structure_from_the_learned_potentials": {"cell_angstrom": [10.5, 10.5, 30.0], "elements": "Si Si O O Si O Si O O O O O Si O O O Si O O O O Si O O Si O O O O O Si O O O O O O Si O O Si O O O Si O O O O O O Si O Si O O O Si O Si Si O Si Si Si Si Si O Si O Si O O O O Hf O Hf O O Hf O O Hf Hf Hf O Hf Hf O Hf O O O O O O O O Hf Hf O O O Hf Hf O Hf O O O O O Hf O O Hf Hf O O O Hf O O O O O Hf O O O Hf Hf O O O O Hf Hf Hf O O O O O O O O O La O Te Te O O Te O O Te O O O O O La Te Te", "tags": "11101100101010010100111100111001100011101110011100100000011110100000011022212222111112112111122221212221221222112112221111211121112221221121212111111111111111111111111", "positions_angstrom": [[9.838, 7.44, 11.676], [9.98, 4.562, 11.367], [9.542, 7.581, 10.08], [8.092, 8.083, 7.787], [0.202, 2.844, 9.09], [8.429, 7.67, 12.481], [3.524, 4.917, 7.813], [3.116, 3.634, 6.868], [1.751, 9.638, 10.472], [4.098, 6.416, 5.321], [4.243, 3.25, 11.438], [0.769, 2.7, 5.892], [1.309, 9.81, 12.048], [2.774, 8.664, 6.291], [2.64, 6.227, 7.454], [7.638, 1.41, 9.732], [5.498, 5.743, 5.953], [0.237, 4.239, 9.958], [1.29, 6.825, 5.365], [4.812, 10.078, 5.885], [4.088, 8.549, 10.523], [4.492, 4.614, 10.568], [10.474, 5.975, 11.978], [3.622, 0.681, 10.782], [6.309, 0.128, 6.079], [5.06, 5.32, 7.46], [5.722, 8.04, 12.538], [4.386, 6.003, 11.332], [3.42, 4.579, 9.373], [6.863, 2.955, 7.522], [2.055, 2.389, 6.848], [5.173, 2.036, 9.278], [2.395, 9.744, 13.242], [10.346, 6.828, 7.706], [1.585, 2.335, 8.406], [8.13, 5.674, 8.8], [0.585, 0.716, 12.367], [7.372, 0.693, 11.158], [5.965, 1.281, 11.723], [6.619, 6.899, 5.897], [10.03, 1.733, 11.753], [10.24, 1.72, 10.151], [6.859, 6.962, 10.552], [3.594, 10.123, 8.32], [2.75, 7.057, 6.06], [8.355, 4.743, 11.204], [6.04, 4.506, 10.071], [7.304, 9.586, 11.055], [6.418, 1.572, 5.32], [9.166, 7.465, 5.465], [8.544, 1.194, 12.146], [3.431, 10.082, 6.714], [10.021, 4.987, 5.955], [7.791, 7.989, 6.18], [2.642, 0.963, 6.35], [6.151, 4.342, 5.346], [6.517, 0.387, 7.664], [4.346, 7.544, 11.787], [0.309, 8.553, 12.279], [3.275, 9.846, 9.917], [4.724, 1.827, 10.816], [9.66, 3.036, 7.875], [7.323, 5.452, 10.165], [9.029, 7.041, 8.626], [10.364, 6.546, 6.095], [6.956, 3.012, 5.889], [6.589, 1.735, 8.55], [8.534, 3.008, 5.493], [9.867, 3.431, 6.3], [10.173, 3.253, 12.316], [7.095, 8.105, 11.674], [7.341, 9.453, 5.627], [5.969, 7.444, 24.674], [8.361, 9.193, 22.667], [3.161, 0.443, 24.621], [0.223, 3.989, 19.338], [5.64, 2.194, 22.863], [9.778, 0.44, 23.152], [5.968, 0.444, 24.674], [3.112, 9.195, 22.664], [2.754, 9.207, 20.564], [3.576, 6.41, 15.413], [3.232, 7.406, 12.933], [5.487, 3.952, 19.21], [0.323, 7.324, 19.314], [7.112, 9.193, 24.251], [3.745, 9.217, 15.457], [8.081, 2.177, 20.564], [4.527, 7.444, 23.147], [5.122, 4.454, 14.317], [5.428, 0.436, 19.381], [0.389, 7.182, 17.132], [1.76, 7.39, 20.768], [5.64, 5.693, 22.862], [3.111, 2.195, 22.665], [0.719, 0.44, 24.677], [3.111, 5.697, 22.665], [6.976, 3.958, 20.62], [8.409, 3.945, 24.626], [8.04, 5.744, 20.531], [1.864, 5.691, 24.252], [5.968, 3.945, 24.676], [0.389, 9.192, 22.864], [5.172, 0.411, 17.231], [7.114, 5.693, 24.252], [1.864, 2.191, 24.252], [9.367, 2.257, 18.974], [7.113, 2.193, 24.252], [0.719, 3.942, 24.68], [3.16, 3.943, 24.62], [10.315, 0.318, 17.204], [9.463, 5.713, 19.173], [8.361, 2.195, 22.668], [5.477, 7.54, 19.36], [6.947, 7.47, 20.85], [3.161, 7.444, 24.623], [9.776, 7.441, 23.152], [4.528, 3.945, 23.148], [1.419, 2.278, 18.961], [9.514, 0.373, 20.84], [6.048, 3.835, 17.243], [2.898, 5.654, 20.513], [0.389, 5.692, 22.865], [9.5, 3.893, 21.012], [9.513, 7.559, 20.968], [4.259, 7.401, 21.011], [0.388, 2.192, 22.867], [0.345, 0.604, 19.261], [4.23, 0.462, 21.036], [1.472, 5.611, 18.992], [0.72, 7.441, 24.677], [1.865, 9.19, 24.251], [9.777, 3.941, 23.153], [6.715, 5.887, 18.882], [8.41, 7.444, 24.627], [8.41, 0.442, 24.625], [6.966, 0.464, 20.892], [8.057, 9.201, 20.561], [4.528, 0.445, 23.149], [2.859, 2.26, 20.551], [5.639, 9.194, 22.861], [1.208, 9.221, 19.107], [8.361, 5.696, 22.667], [6.623, 9.26, 19.141], [7.714, 10.301, 16.703], [4.253, 3.986, 21.008], [8.388, 6.637, 16.295], [4.253, 2.257, 19.109], [7.78, 4.234, 14.966], [7.88, 2.373, 16.943], [6.773, 2.036, 18.954], [3.205, 4.57, 14.98], [10.06, 5.804, 16.104], [1.749, 0.52, 20.763], [9.185, 8.807, 18.688], [2.541, 8.194, 14.514], [2.21, 4.682, 13.494], [4.107, 9.194, 19.13], [9.318, 9.268, 16.832], [9.998, 4.205, 17.12], [5.658, 7.981, 17.11], [6.56, 1.806, 14.848], [1.706, 3.951, 20.82], [4.251, 5.68, 18.97], [6.221, 5.829, 16.316], [6.664, 3.298, 13.782], [5.702, 9.586, 16.08]]}, "structure_after_r2SCAN": {"cell_angstrom": [10.5, 10.5, 30.0], "elements": "Si Si O O Si O Si O O O O O Si O O O Si O O O O Si O O Si O O O O O Si O O O O O O Si O O Si O O O Si O O O O O O Si O Si O O O Si O Si Si O Si Si Si Si Si O Si O Si O O O O Hf O Hf O O Hf O O Hf Hf Hf O Hf Hf O Hf O O O O O O O O Hf Hf O O O Hf Hf O Hf O O O O O Hf O O Hf Hf O O O Hf O O O O O Hf O O O Hf Hf O O O O Hf Hf Hf O O O O O O O O O La O Te Te O O Te O O Te O O O O O La Te Te", "tags": "11101100101010010100111100111001100011101110011100100000011110100000011022212222111112112111122221212221221222112112221111211121112221221121212111111111111111111111111", "positions_angstrom": [[9.825, 7.474, 11.662], [9.964, 4.596, 11.36], [9.534, 7.6, 10.059], [8.092, 8.083, 7.787], [0.203, 2.857, 9.097], [8.399, 7.685, 12.435], [3.524, 4.917, 7.813], [3.116, 3.634, 6.868], [1.698, 9.73, 10.376], [4.098, 6.416, 5.321], [4.198, 3.256, 11.414], [0.769, 2.7, 5.892], [1.306, 9.855, 11.975], [2.774, 8.664, 6.291], [2.64, 6.227, 7.454], [7.646, 1.424, 9.723], [5.498, 5.743, 5.953], [0.222, 4.264, 9.943], [1.29, 6.825, 5.365], [4.812, 10.078, 5.885], [3.977, 8.507, 10.569], [4.461, 4.637, 10.585], [10.475, 6.011, 11.952], [3.678, 0.654, 10.778], [6.309, 0.128, 6.079], [5.06, 5.32, 7.46], [5.71, 8.05, 12.518], [4.319, 6.005, 11.379], [3.405, 4.6, 9.369], [6.863, 2.955, 7.522], [2.055, 2.389, 6.848], [5.18, 2.047, 9.278], [2.493, 9.731, 13.029], [10.346, 6.828, 7.706], [1.585, 2.335, 8.406], [8.13, 5.674, 8.8], [0.625, 0.769, 12.369], [7.377, 0.733, 11.17], [5.997, 1.364, 11.737], [6.619, 6.899, 5.897], [10.043, 1.761, 11.764], [10.249, 1.742, 10.157], [6.834, 6.997, 10.507], [3.594, 10.123, 8.32], [2.75, 7.057, 6.06], [8.341, 4.78, 11.194], [6.007, 4.546, 10.078], [7.255, 9.625, 11.038], [6.418, 1.572, 5.32], [9.166, 7.465, 5.465], [8.58, 1.172, 12.138], [3.431, 10.082, 6.714], [10.021, 4.987, 5.955], [7.791, 7.989, 6.18], [2.642, 0.963, 6.35], [6.151, 4.342, 5.346], [6.517, 0.387, 7.664], [4.278, 7.545, 11.878], [0.265, 8.632, 12.215], [3.26, 9.841, 9.922], [4.737, 1.838, 10.828], [9.66, 3.036, 7.875], [7.3, 5.48, 10.16], [9.029, 7.041, 8.626], [10.364, 6.546, 6.095], [6.956, 3.012, 5.889], [6.589, 1.735, 8.55], [8.534, 3.008, 5.493], [9.867, 3.431, 6.3], [10.172, 3.291, 12.303], [7.063, 8.134, 11.639], [7.341, 9.453, 5.627], [5.782, 8.448, 24.653], [8.174, 10.197, 22.645], [2.974, 1.448, 24.6], [0.07, 4.993, 19.341], [5.452, 3.198, 22.842], [9.591, 1.444, 23.131], [5.781, 1.448, 24.653], [2.924, 10.199, 22.643], [2.575, 10.206, 20.54], [3.601, 6.91, 15.759], [3.307, 7.383, 13.141], [5.323, 4.953, 19.196], [0.159, 8.314, 19.287], [6.925, 10.197, 24.23], [3.72, 9.653, 15.33], [7.903, 3.16, 20.555], [4.34, 8.448, 23.126], [4.766, 4.906, 14.394], [5.252, 1.414, 19.354], [0.26, 8.113, 17.094], [1.575, 8.397, 20.739], [5.452, 6.697, 22.841], [2.924, 3.199, 22.644], [0.532, 1.445, 24.656], [2.924, 6.701, 22.644], [6.806, 4.938, 20.585], [8.222, 4.949, 24.605], [7.889, 6.73, 20.511], [1.677, 6.695, 24.231], [5.781, 4.949, 24.654], [0.202, 10.196, 22.843], [4.951, 1.284, 17.178], [6.926, 6.697, 24.231], [1.677, 3.196, 24.231], [9.223, 3.282, 18.984], [6.926, 3.197, 24.231], [0.532, 4.946, 24.659], [2.972, 4.948, 24.599], [9.964, 1.378, 17.229], [9.314, 6.706, 19.151], [8.173, 3.199, 22.646], [5.316, 8.52, 19.338], [6.766, 8.443, 20.816], [2.973, 8.448, 24.602], [9.589, 8.446, 23.131], [4.34, 4.949, 23.127], [1.279, 3.282, 18.919], [9.324, 1.363, 20.794], [5.862, 4.782, 17.21], [2.733, 6.66, 20.502], [0.201, 6.696, 22.844], [9.317, 4.907, 20.995], [9.332, 8.557, 20.936], [4.076, 8.4, 20.98], [0.201, 3.196, 22.846], [0.184, 1.623, 19.26], [4.043, 1.46, 20.994], [1.328, 6.604, 18.968], [0.533, 8.446, 24.656], [1.678, 10.194, 24.23], [9.589, 4.945, 23.132], [6.581, 6.854, 18.829], [8.222, 8.448, 24.606], [8.223, 1.446, 24.604], [6.77, 1.462, 20.886], [7.873, 10.187, 20.556], [4.341, 1.449, 23.128], [2.701, 3.26, 20.526], [5.452, 10.199, 22.84], [1.025, 10.238, 19.056], [8.173, 6.7, 22.646], [6.459, 10.256, 19.131], [7.513, 11.137, 16.657], [4.079, 4.975, 20.973], [8.357, 7.57, 16.061], [4.102, 3.248, 19.069], [7.543, 5.032, 14.889], [7.819, 3.284, 16.968], [6.64, 2.978, 18.9], [3.211, 5.018, 15.661], [10.027, 6.724, 16.03], [1.563, 1.529, 20.752], [9.0, 9.724, 18.626], [2.583, 8.432, 14.588], [1.81, 5.071, 14.536], [3.937, 10.167, 19.11], [9.179, 10.227, 16.812], [9.824, 5.176, 17.095], [5.619, 8.922, 17.107], [6.504, 2.504, 14.905], [1.532, 4.946, 20.811], [4.108, 6.667, 18.967], [6.209, 6.763, 16.326], [6.398, 3.994, 13.851], [5.589, 10.495, 16.054]]}, "run_times": ["melt and quench of 2 cells with the learned potential PET-MAD, 64 runs (167 atoms): 2,096 to 5,328 s each on 4 vCPUs (AMD EPYC, Intel Xeon).", "r²SCAN relaxation, 128 runs (167 atoms): 142 to 1,165 s each on 16 vCPUs (AMD EPYC, Intel Xeon).", "HSE06 single point, 4 runs (167 atoms): 651 to 1,505 s each on 16 vCPUs (AMD EPYC, Intel Xeon)."]}